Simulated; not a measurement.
{"formula": "NbV2Ga4", "space_group": "I4/mmm", "property": "altermagnetism and spin splitting", "method": {"name": "r²SCAN", "program": "dft", "known_error": "Its classing of a given order agreed with a second analysis for all 137 antiferromagnets in our tests, so it is as sure as the calculated order and structure."}, "caution": "The crystal's structure or ground state is in some doubt; see the notes after the results.", "values": {"is_altermagnet": false, "largest_spin_moment_within_a_sphere_μB": 1.51}, "structure": {"cell": {"a": 6.37, "c": 5.167}, "sites": [["Nb", "2a", 0, 0, 0], ["V", "4d", 0, 0.5, 0.25], ["Ga", "8h", 0.3016, 0.3016, 0]], "relaxed_in": "r²SCAN", "starting_structure": "a calculated one from the Alexandria database"}, "ground_state": {"method": "r²SCAN", "program": "dft", "energy_above_hull_meV_per_atom": 0, "magnetic_order": "antiferromagnetic"}, "notes_on_the_results": {"notes": ["In the calculated order, spins are opposed in all of the V–V pairs at 2.58 Å. The real crystal's pattern can be another.", "It isn't an altermagnet, since a translation takes one spin's atoms to the other's, which makes the two spins' bands the same at every k-point. None of the orders that were searched is one.", "The remaining notes are on the crystal's structure and ground state.", "Only some starts reach its moments, and DFT often gives such a metal moments that the real one lacks, so this one's may not be real."]}}